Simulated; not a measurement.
{"material": "amorphous In₅₅Zn₃₅W₁₀ oxide", "family": "amorphous oxide semiconductors", "design": {"base": "In", "second": "Zn", "second_percent": 35, "third": "W", "third_percent": 10, "fourth": null, "fourth_percent": 0}, "nominal_atomic_percent": {"In": 22.22, "O": 59.6, "W": 4.04, "Zn": 14.14}, "method": "The learned potential PET-MAD-S 1.6 cooled 6 melts of about 99 atoms (starting temperature 3000 to 3300 K) at 65 to 220 K/ps, with its pressure corrected to DFT's, to 45% of their starting temperature, and then to 300 K in a few ps. r²SCAN+rVV10 then relaxed each glass's atoms and volume at 0 K. Springs kept the hot anions from pairing. So fast a quench leaves more disorder than a real glass has, and the composition may really crystallise or unmix. VASP then calculated the cells in r²SCAN+rVV10 at one k-point, without spin. A cell counts as relaxed if no force is over 0.15 eV/Å. A learned potential proposes how the ions follow a strain or a field, and directions in which it slides are pinned. That can leave one cell's modulus a fifth too high. The moduli are Voigt's averages, an upper bound. Neighbours are counted within 1.32 times the cation's usual distance to its three nearest anions, and their means are over the cations. The mean bond length averages each kind of bond's median. The formation energy is from the elements' crystals and molecules, whose runs had their own cutoff and k-meshes, with no correction. The electrons' responses are plain r²SCAN's. ε∞ is from our DFT code, by perturbation theory on a 3×3×3 mesh, with the cells as VASP had relaxed them. The ions' part of κ is VASP's, with Born charges from a finite field at one k-point. The spectrum is VASP's, of independent electrons on a 3×3×3 mesh, with the empty bands raised by HSE06's shift. Tauc's line is fitted where α is 30,000 to 200,000 per cm, and no gap is given where it ends well below the cells' lowest transitions. The index is at 633 nm, from our DFT code's ε∞, with that spectrum's dispersion.", "check_against_measurements": {"summary": "Against measurements on dense films and bulk glasses of oxides and oxynitrides, this method's mean error, and its root-mean-square error in a change, were: density 1% low and 5% (45 cases); Young's modulus 18% low and 21% (29 cases); index 1% high and 3% (34 cases); dielectric constant κ 3% low and 37% (76 cases); Tauc gap 13% low and 23% (31 cases, and 1 with no value). Over amorphous materials of all sorts, they were 1% high and 2% for 50 bond lengths, and 1% high and 13% for 53 coordination numbers. No formation energy or thermal conductivity was compared. Those cases had ε∞ from VASP's finite field at one k-point, so the index and κ with our DFT code's ε∞ haven't been compared with measurements.", "properties": {"density": {"bar": "met", "least_change_taken_as_resolved": "12%"}, "Young's modulus": {"bar": "missed, with an error in a change of 21% (23% among films), against a bar of 11% and 64% for predicting no change", "least_change_taken_as_resolved": "26%"}, "refractive index": {"bar": "missed, with an error in a change of 4.1% among films, against a bar of 3.5% and 19% for predicting no change", "least_change_taken_as_resolved": "7%"}, "dielectric constant κ": {"bar": "missed, with an error in a change of 37% (45% among films), against a bar of 15% and 90% for predicting no change", "least_change_taken_as_resolved": "57%"}, "mean bond length": {"bar": "missed, with an error in a change of 2.7% among films, against a bar of 2% and 22% for predicting no change", "least_change_taken_as_resolved": "4%"}, "mean coordination number": {"bar": "missed, with an error in a change of 13% (15% among films), against a bar of 10% and 69% for predicting no change", "least_change_taken_as_resolved": "17%"}}}, "density_g_per_cm3": {"mean": 6.624, "standard_error": 0.087, "cells": 6}, "youngs_modulus_gpa": {"mean": 97.955, "standard_error": 5.254, "cells": 5}, "refractive_index": {"mean": 2.171, "standard_error": 0.021, "cells": 4}, "static_dielectric_constant": {"mean": 17.226, "standard_error": 1.567, "cells": 4}, "tauc_gap_ev": {"mean": 2.568, "standard_error": 0.011, "cells": 4}, "mean_coordination": {"mean": 5.162, "standard_error": 0.054, "cells": 6}, "mean_bond_length_angstrom": {"mean": 2.082, "standard_error": 0.004, "cells": 6}, "formation_energy_ev_per_atom": {"mean": -1.787, "standard_error": 0.008, "cells": 6}, "reuss_lower_bound_on_youngs_modulus_gpa": 92.134, "neighbours": {"In": {"O": {"number": 5.606, "median_distance_angstrom": 2.161}}, "O": {"In": {"number": 2.09, "median_distance_angstrom": 2.161}, "W": {"number": 0.379, "median_distance_angstrom": 1.884}, "Zn": {"number": 1.031, "median_distance_angstrom": 1.994}}, "W": {"O": {"number": 5.583, "median_distance_angstrom": 1.884}}, "Zn": {"O": {"number": 4.345, "median_distance_angstrom": 1.994}}}, "spectrum": {"note": "Near and below the gap it includes the defect states that so fast a quench leaves.", "photon_energy_ev": [1.6, 2.1, 2.6, 3.1, 3.6, 4.1, 4.6, 5.1, 5.6], "epsilon_2": [0.0, 0.0, 0.043, 0.284, 0.732, 1.118, 1.763, 2.361, 2.94]}, "notes_on_the_results": {"remarks": ["1 of the 6 melts showed Bragg peaks at first, and ended amorphous only when cooled again, faster.", "Cell 6 gave no elastic constants. They came out unstable, which this method's noise can cause.", "HSE06's highest filled and lowest empty levels at Γ, which may be a defect's, lie 2.47, 2.60, 2.61, 2.35 eV apart in the cells. It puts the six levels on each side of the gap 1.12 eV further apart, on average, than r²SCAN does.", "Tauc's line is fitted to the cells' mean r²SCAN spectrum of independent electrons, raised by that much, where α is 30,000 to 200,000 cm⁻¹. α first reaches 10,000 cm⁻¹ at 2.90 eV and 100,000 cm⁻¹ at 4.15 eV.", "The cells' own indices are 2.120, 2.181, 2.220, 2.161, and those cells' mean density is 6.640 g/cm³."]}, "run_times": ["r²SCAN response to a field in our DFT code, 4 runs (99 atoms): 30 to 35 s each on one H100."]}